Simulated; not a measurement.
{"material": "amorphous TiO₂", "defect": "interstitial Ti", "method": "These results are calculated by density functional theory, in the hybrid HSE06 unless a key names another functional. The film is modelled by 6 periodic cells, with no surface, which were chosen from 8 for a low energy and a wide gap. First the learned potential PET-MAD-S 1.6 quenched them from the melt at about 50 K/ps, with springs to keep hot anions from pairing. r²SCAN then aged each by keeping whichever of over 100 local disturbances lowered it, and r²SCAN+rVV10 relaxed it to zero stress. Plain r²SCAN then relaxed its atoms once more. Each site is a random hollow of a cell. The film only relaxes about the defect, and isn't melted or annealed with it. The search can move the defect by a bond or more, and to another place at each charge. Our plane-wave PAW DFT code relaxed each charge at fixed volume and spin, first in r²SCAN (500 eV) from distorted starts and from the neighbouring charges' structures, and then in HSE06 (450 eV) from the best of those, at Γ. Spin–orbit coupling and zero-point motion are left out. Charged cells have Kumagai and Oba's correction, and vertical levels that of Gake et al., both in our own code, with the film's dielectric constants from perturbation theory in r²SCAN, at Γ in one to three of its cells.", "known_error": "In our tests, mostly on vacancies, H and main-group guests in oxides and nitrides, a site's thermodynamic level in HSE06 moved by 0.05 eV in VASP at the same structures (root mean square), by 0.2 in a cell four times as large, and by 0.2 with 60% more starts, which moved a mean of six sites by 0.1. Most hardly moved, and a few by 1 eV or more. Those starts moved HSE06's vertical levels by 0.4 eV, and formation energies in both HSE06 and r²SCAN by 0.2, apart from two sites in Si₃N₄. Where we compared them, HSE06's gaps of such cells lay from about 1.5 eV under measured ones (SiO₂ and AlN) to about 1 over (Nb₂O₅), so whether a level near an edge is in a real film's gap isn't settled.", "check_against_measurements": "In HSE06, eleven vertical levels in amorphous oxides were 0.9 eV from measured absorption, photoemission and detrapping energies (root mean square), which misses our bar of 0.6, though an absorption also has the attraction that these leave out. The error in a change was 1.2 eV, against 2.1 for predicting none. HSE06's thermodynamic levels in two silicate glasses failed against redox potentials in melts: under 80% of pairs were in order, and changes were worse than predicting none. A melt compensates each charge and these cells don't, and the errors follow the defect's charge, by about 1 eV for each unit.", "definitions": "A level is the Fermi level at which two relaxed charges are equal in energy, whatever barrier lies between them. A vertical level keeps the atoms of its first charge, and has no attraction between electron and hole. Each method's edges are its own highest filled and lowest empty levels of the same cell with nothing added. They can be tail states, and they and the film's own traps can lie on the miscoordinated atoms that a fast quench leaves. U is the level at which a charge gains an electron less that at which it loses one. It is given only at sites where every carrier is on or beside the defect, so its mean needn't be the difference of the mean levels. A carrier counts as spread if under about half of it lies in a sphere of 15 atoms' volume. So small a cell can't hold a shallow, hydrogen-like state. A state with no unpaired electron is spin-restricted. Each method has its own state of each charge, which is the lowest that it found, except that one with a spread carrier has to be 0.7 eV lower to count, and one with a carrier trapped elsewhere 0.5 eV. Charges that weren't tried can be lower, as the film itself can trap further carriers. A bond is any contact within 0.45 Å of the covalent radii's sum that no third atom bridges at over 80°. Formation energies have the Fermi level at the method's own valence edge, and exchange atoms with ω-Ti. They leave out what the glass itself gained, where undoing the defect shows a gain. An atom's spin or share is that in its Voronoi cell.", "charges_tried": ["+4", "+3", "+2", "+1", "0"], "site": "1 of 6", "place_angstrom": [4.71, 2.15, 1.34], "the_host_cells_atoms_by_number_of_bonds_in_r2scan": {"O": {"2": 14, "3": 55, "4": 3}, "Ti": {"4": 1, "5": 11, "6": 22, "7": 2}}, "structure_before_relaxing_made_from_the_r2scan_host": {"lattice_angstrom": [[10.664, 0.099, 0.021], [0.099, 10.546, 0.112], [0.021, 0.118, 11.075]], "positions_angstrom": {"O1": [8.8, 3.4, 10.56], "O2": [9.72, 7.33, 10.16], "O3": [4.75, 6.49, 8.78], "O4": [3.1, 1.81, 10.62], "O5": [5.94, 9.86, 2.09], "O6": [5.13, 2.06, 8.07], "O7": [6.82, 10.5, 8.27], "O8": [3.29, 4.92, 2.75], "O9": [7.16, 10.32, 5.16], "O10": [10.29, 5.09, 1.02], "O11": [1.79, 2.48, 8.04], "O12": [2.86, 7.14, 7.31], "O13": [4.77, 0.85, 5.67], "O14": [10.26, 10.37, 5.11], "O15": [7.7, 7.9, 4.35], "O16": [4.46, 7.49, 2.28], "O17": [3.17, 9.18, 0.49], "O18": [6.52, 1.99, 11.0], "O19": [8.03, 10.03, 11.21], "O20": [10.56, 7.24, 7.83], "O21": [1.97, 7.42, 9.89], "O22": [2.68, 9.36, 2.98], "O23": [3.44, 0.05, 8.22], "O24": [3.84, 6.53, 4.94], "O25": [1.55, 10.35, 9.68], "O26": [4.18, 1.03, 3.21], "O27": [5.15, 9.0, 4.48], "O28": [8.65, 10.0, 3.05], "O29": [1.54, 6.83, 1.8], "O30": [9.84, 3.79, 7.91], "O31": [1.67, 1.27, 3.7], "O32": [7.6, 3.96, 4.65], "O33": [9.68, 2.14, 3.57], "O34": [9.09, 7.87, 1.73], "O35": [2.23, 4.7, 11.14], "O36": [9.08, 6.11, 3.54], "O37": [8.79, 5.57, 6.03], "O38": [9.51, 9.46, 8.94], "O39": [1.17, 9.17, 7.6], "O40": [0.3, 9.16, 2.86], "O41": [4.83, 3.27, 4.34], "O42": [8.1, 3.45, 1.87], "O43": [4.47, 4.78, 6.66], "O44": [0.3, 9.07, 0.34], "O45": [8.47, 1.62, 6.17], "O46": [6.2, 7.94, 11.08], "O47": [2.41, 3.32, 5.16], "O48": [3.74, 4.14, 9.2], "O49": [6.92, 1.63, 3.42], "O50": [5.19, 10.28, 10.47], "O51": [0.47, 2.68, 10.43], "O52": [5.61, 3.86, 1.54], "O53": [7.49, 5.64, 0.33], "O54": [6.21, 4.44, 9.73], "O55": [10.56, 7.53, 4.98], "O56": [2.18, 8.62, 5.2], "O57": [6.32, 6.72, 5.97], "O58": [9.71, 1.13, 1.04], "O59": [5.24, 8.75, 7.02], "O60": [1.5, 4.92, 8.7], "O61": [6.12, 5.5, 3.34], "O62": [4.41, 6.05, 11.19], "O63": [0.78, 4.79, 3.56], "O64": [0.85, 3.05, 1.94], "O65": [8.29, 8.88, 6.92], "O66": [8.31, 1.38, 9.09], "O67": [10.45, 3.67, 5.52], "O68": [1.2, 5.61, 6.14], "O69": [10.38, 1.09, 7.86], "O70": [7.39, 6.85, 8.74], "O71": [2.15, 0.57, 5.9], "O72": [7.06, 3.81, 7.34], "Ti73": [9.82, 2.92, 1.1], "Ti74": [3.1, 5.91, 9.79], "Ti75": [6.64, 3.42, 3.13], "Ti76": [5.33, 3.8, 8.12], "Ti77": [3.32, 10.65, 10.24], "Ti78": [4.73, 5.55, 1.94], "Ti79": [8.93, 7.76, 8.34], "Ti80": [7.44, 5.97, 4.61], "Ti81": [0.98, 4.05, 7.27], "Ti82": [3.41, 1.68, 4.71], "Ti83": [3.72, 8.1, 3.95], "Ti84": [9.38, 8.11, 3.58], "Ti85": [5.81, 10.7, 3.7], "Ti86": [1.64, 8.59, 1.57], "Ti87": [0.62, 2.85, 3.87], "Ti88": [0.65, 8.61, 9.5], "Ti89": [4.6, 6.89, 6.95], "Ti90": [1.29, 10.05, 4.34], "Ti91": [9.83, 2.5, 9.2], "Ti92": [6.24, 6.41, 10.04], "Ti93": [1.54, 0.41, 7.6], "Ti94": [1.39, 4.95, 1.73], "Ti95": [1.28, 7.54, 6.52], "Ti96": [9.12, 6.42, 0.58], "Ti97": [3.77, 4.58, 4.9], "Ti98": [5.05, 0.29, 7.38], "Ti99": [10.35, 5.62, 4.93], "Ti100": [9.4, 9.91, 1.3], "Ti101": [5.06, 8.83, 0.93], "Ti102": [8.68, 0.77, 4.37], "Ti103": [2.23, 3.2, 9.84], "Ti104": [8.46, 3.6, 6.33], "Ti105": [6.75, 8.65, 5.86], "Ti106": [7.0, 3.58, 0.18], "Ti107": [6.84, 0.49, 10.09], "Ti108": [8.76, 10.77, 7.73], "Ti109": [4.71, 2.15, 1.34]}}, "gap_in_hse06_ev": 4.27, "gap_in_r2scan_ev": 3.01, "levels": [{"charges": "+4/+3", "above_valence_edge_in_hse06_ev": 2.77, "below_conduction_edge_in_hse06_ev": 1.5, "above_valence_edge_in_r2scan_ev": 2.31}, {"charges": "+3/+2", "above_valence_edge_in_hse06_ev": 3.43, "below_conduction_edge_in_hse06_ev": 0.83, "above_valence_edge_in_r2scan_ev": 2.94, "notes_on_hse06": ["Here a carrier lies mainly on the film's atoms beyond the defect's first neighbours at charge +2, in a trap that the film has anyway or that the defect made, or the defect has moved."]}, {"charges": "+2/+1", "above_valence_edge_in_hse06_ev": 3.6, "below_conduction_edge_in_hse06_ev": 0.67, "above_valence_edge_in_r2scan_ev": 2.58, "notes_on_hse06": ["Here a carrier lies mainly on the film's atoms beyond the defect's first neighbours at charge +2 and +1, in a trap that the film has anyway or that the defect made, or the defect has moved."]}, {"charges": "+1/0", "above_valence_edge_in_hse06_ev": 3.56, "below_conduction_edge_in_hse06_ev": 0.71, "above_valence_edge_in_r2scan_ev": 2.87, "notes_on_hse06": ["Here a carrier lies mainly on the film's atoms beyond the defect's first neighbours at charge +1 and 0, in a trap that the film has anyway or that the defect made, or the defect has moved."]}, {"charges": "+2/0", "above_valence_edge_in_hse06_ev": 3.58, "below_conduction_edge_in_hse06_ev": 0.69, "above_valence_edge_in_r2scan_ev": 2.73, "notes_on_hse06": ["Here a carrier lies mainly on the film's atoms beyond the defect's first neighbours at charge +2 and 0, in a trap that the film has anyway or that the defect made, or the defect has moved."]}], "vertical_levels": [{"from_charge": "+3", "to_charge": "+4", "above_valence_edge_in_hse06_ev": 1.57, "below_conduction_edge_in_hse06_ev": 2.7}], "states_in_hse06": [{"charge": "+4", "unpaired_electrons": 0, "lowest_of_the_charges_tried_at_fermi_levels": "below 2.77 eV", "formation_energy_in_r2scan_ev": -12.85, "correction_included_in_hse06_ev": 1.57, "bonds_of_the_added_Ti": "O at 1.86, O at 1.90, O at 1.97, O at 1.98, O at 2.04 Å", "other_minima": [{"uncorrected_energy_over_this_in_hse06_ev": 0.12, "unpaired_electrons": 0}], "unpaired_electrons_tried_in_either_method": [0], "starts": {"HSE06": 2, "r²SCAN": 8}, "largest_force_ev_per_angstrom": 0.034, "relaxed_positions_of_atoms_that_moved_over_0.15_angstrom": {"O1": [8.82, 3.34, 10.41], "O4": [3.42, 1.82, 11.03], "O5": [5.63, 10.41, 1.94], "O6": [5.02, 2.14, 7.78], "O12": [2.8, 7.0, 7.44], "O13": [4.7, 0.81, 5.43], "O20": [10.44, 7.17, 7.59], "O26": [4.19, 1.41, 3.02], "O27": [5.22, 9.03, 4.31], "O41": [4.5, 3.39, 4.54], "O47": [2.22, 3.27, 5.42], "O52": [5.46, 3.37, 1.65], "O59": [5.19, 8.77, 6.88], "O61": [6.27, 5.36, 3.16], "O62": [4.74, 5.82, 11.39], "O70": [7.38, 6.93, 8.87], "Ti73": [9.98, 2.9, 0.96], "Ti74": [2.85, 6.14, 9.08], "Ti75": [6.89, 3.43, 3.02], "Ti81": [0.99, 3.85, 7.07], "Ti82": [3.33, 1.83, 4.69], "Ti85": [5.75, 10.83, 3.86], "Ti91": [9.99, 2.37, 9.08], "Ti97": [3.47, 4.7, 5.04], "Ti103": [2.26, 3.46, 9.88], "Ti106": [7.2, 3.65, -0.01], "Ti109": [4.85, 1.68, 1.19]}}, {"charge": "+3", "unpaired_electrons": 1, "carriers": "on or beside the defect", "lowest_of_the_charges_tried_at_fermi_levels": "above 2.77 eV and below 3.43 eV", "formation_energy_in_r2scan_ev": -10.54, "correction_included_in_hse06_ev": 1.1, "bonds_of_the_added_Ti": "O at 1.98, O at 2.08, O at 2.10, O at 2.12, O at 2.19, O at 2.26 Å", "atoms_with_most_spin": [{"atom": "Ti109", "spin": 0.88}], "other_minima": [{"uncorrected_energy_over_this_in_hse06_ev": 0.11, "unpaired_electrons": 1}], "unpaired_electrons_tried_in_either_method": [1], "starts": {"HSE06": 3, "r²SCAN": 10}, "largest_force_ev_per_angstrom": 0.013, "relaxed_positions_of_atoms_that_moved_over_0.15_angstrom": {"O4": [3.26, 1.88, 10.85], "O5": [5.67, 10.2, 2.04], "O6": [5.03, 2.13, 7.82], "O7": [6.68, 10.54, 8.32], "O12": [2.8, 6.98, 7.45], "O13": [4.71, 0.8, 5.46], "O20": [10.44, 7.2, 7.62], "O26": [4.23, 1.34, 3.03], "O41": [4.57, 3.36, 4.48], "O46": [6.03, 8.09, 10.98], "O47": [2.27, 3.28, 5.36], "O50": [5.15, 10.57, 10.71], "O52": [5.58, 3.55, 1.58], "O61": [6.27, 5.4, 3.21], "O62": [4.69, 5.91, 11.34], "Ti73": [9.95, 2.92, 0.96], "Ti74": [2.84, 6.09, 9.09], "Ti75": [6.87, 3.43, 3.01], "Ti81": [1.01, 3.85, 7.08], "Ti85": [5.77, 10.8, 3.85], "Ti91": [9.94, 2.42, 9.11], "Ti97": [3.54, 4.66, 5.01], "Ti103": [2.3, 3.37, 9.93], "Ti106": [7.15, 3.7, 0.05], "Ti109": [4.89, 1.46, 1.05]}}, {"charge": "+2", "unpaired_electrons": 2, "carriers": "some trapped elsewhere in the film", "lowest_of_the_charges_tried_at_fermi_levels": "above 3.43 eV and below 3.58 eV", "formation_energy_in_r2scan_ev": -7.59, "correction_included_in_hse06_ev": 0.79, "bonds_of_the_added_Ti": "O at 1.98, O at 2.03, O at 2.07, O at 2.11, O at 2.16, O at 2.41 Å", "atoms_with_most_spin": [{"atom": "Ti109", "spin": 0.87}, {"atom": "Ti74", "spin": 0.79, "from_the_added_atom_angstrom": 5.3, "bonds": "O at 1.97, O at 2.02, O at 2.09, O at 2.10, O at 2.11, O at 2.12 Å"}], "other_minima": [{"uncorrected_energy_over_this_in_hse06_ev": 0.09, "unpaired_electrons": 2}, {"uncorrected_energy_over_this_in_hse06_ev": 0.16, "unpaired_electrons": 2}, {"uncorrected_energy_over_this_in_hse06_ev": 0.76, "unpaired_electrons": 0, "carriers": "on or beside the defect"}], "unpaired_electrons_tried_in_either_method": [0, 2], "starts": {"HSE06": 4, "r²SCAN": 11}, "largest_force_ev_per_angstrom": 0.045, "relaxed_positions_of_atoms_that_moved_over_0.15_angstrom": {"O4": [3.23, 1.8, 10.87], "O5": [5.68, 10.17, 2.03], "O6": [5.06, 2.12, 7.7], "O13": [4.69, 0.75, 5.41], "O26": [4.24, 1.32, 2.97], "O46": [6.07, 8.04, 10.96], "O48": [3.81, 3.98, 9.24], "O50": [5.17, 10.53, 10.69], "O52": [5.57, 3.63, 1.53], "O61": [6.22, 5.42, 3.23], "O62": [4.52, 5.94, 11.22], "Ti82": [3.38, 1.78, 4.58], "Ti85": [5.79, 10.76, 3.84], "Ti106": [7.1, 3.69, 0.1], "Ti109": [4.84, 1.39, 1.03]}}, {"charge": "+1", "unpaired_electrons": 1, "carriers": "some trapped elsewhere in the film", "formation_energy_in_r2scan_ev": -5.01, "correction_included_in_hse06_ev": 0.46, "bonds_of_the_added_Ti": "O at 1.95, O at 1.99, O at 2.04, O at 2.12, O at 2.18 Å", "atoms_with_most_spin": [{"atom": "Ti109", "spin": 0.9}, {"atom": "Ti108", "spin": -0.87, "from_the_added_atom_angstrom": 6.2, "bonds": "O at 1.97, O at 2.03, O at 2.06, O at 2.06, O at 2.16, O at 2.27 Å"}, {"atom": "Ti74", "spin": 0.81, "from_the_added_atom_angstrom": 5.0, "bonds": "O at 1.95, O at 2.04, O at 2.09, O at 2.11, O at 2.12, O at 2.14 Å"}], "trapped_pairs": [{"what": "a pair of electrons", "mainly_on": [{"atom": "Ti108", "share": 0.75, "from_the_added_atom_angstrom": 6.2, "bonds": "O at 1.97, O at 2.03, O at 2.06, O at 2.06, O at 2.16, O at 2.27 Å"}]}], "other_minima": [{"uncorrected_energy_over_this_in_hse06_ev": 0.14, "unpaired_electrons": 3}, {"uncorrected_energy_over_this_in_hse06_ev": 0.16, "unpaired_electrons": 1}, {"uncorrected_energy_over_this_in_hse06_ev": 0.16, "unpaired_electrons": 3}], "unpaired_electrons_tried_in_either_method": [1, 3], "starts": {"HSE06": 5, "r²SCAN": 12}, "largest_force_ev_per_angstrom": 0.025, "relaxed_positions_of_atoms_that_moved_over_0.15_angstrom": {"O4": [3.15, 1.85, 10.83], "O6": [5.07, 2.12, 7.67], "O7": [6.6, 10.5, 8.36], "O13": [4.67, 0.74, 5.35], "O26": [4.33, 1.24, 2.81], "O46": [6.01, 8.07, 10.9], "O48": [3.79, 3.98, 9.22], "O50": [5.15, 10.63, 10.86], "O52": [5.54, 3.62, 1.5], "O61": [6.21, 5.42, 3.19], "Ti82": [3.46, 1.75, 4.46], "Ti106": [7.13, 3.72, 0.09], "Ti109": [4.8, 1.72, 0.94]}}, {"charge": "0", "unpaired_electrons": 4, "carriers": "some trapped elsewhere in the film", "lowest_of_the_charges_tried_at_fermi_levels": "above 3.58 eV", "formation_energy_in_r2scan_ev": -2.14, "bonds_of_the_added_Ti": "O at 1.92, O at 1.97, O at 2.06, O at 2.13, O at 2.18 Å", "atoms_with_most_spin": [{"atom": "Ti109", "spin": 0.92}, {"atom": "Ti108", "spin": 0.87, "from_the_added_atom_angstrom": 6.2, "bonds": "O at 1.97, O at 2.03, O at 2.07, O at 2.07, O at 2.16, O at 2.24 Å"}, {"atom": "Ti74", "spin": 0.81, "from_the_added_atom_angstrom": 5.0, "bonds": "O at 1.95, O at 2.05, O at 2.08, O at 2.11, O at 2.12, O at 2.13 Å"}, {"atom": "Ti82", "spin": 0.8, "from_the_added_atom_angstrom": 3.8, "bonds": "O at 1.89, O at 2.00, O at 2.05, O at 2.06, O at 2.11, O at 2.26 Å"}], "other_minima": [{"uncorrected_energy_over_this_in_hse06_ev": 0.0, "unpaired_electrons": 2}], "unpaired_electrons_tried_in_either_method": [0, 2, 4], "starts": {"HSE06": 6, "r²SCAN": 15}, "largest_force_ev_per_angstrom": 0.023, "relaxed_positions_of_atoms_that_moved_over_0.15_angstrom": {"O4": [3.16, 1.85, 10.83], "O6": [5.11, 2.11, 7.76], "O7": [6.65, 10.47, 8.36], "O13": [4.75, 0.69, 5.44], "O26": [4.39, 1.2, 2.78], "O46": [6.02, 8.06, 10.91], "O48": [3.8, 3.98, 9.23], "O50": [5.15, 10.62, 10.87], "O52": [5.53, 3.63, 1.5], "O61": [6.22, 5.44, 3.18], "Ti82": [3.47, 1.74, 4.53], "Ti106": [7.13, 3.71, 0.13], "Ti109": [4.79, 1.7, 0.97]}}]}